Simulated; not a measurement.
{"formula": "CoSb3", "space_group": "Im-3", "property": "the elastic constants, and the bulk, shear and Young's moduli", "method": {"name": "small strains, starting from the crystal as relaxed in RPBE", "program": "our DFT code", "run_in": "RPBE", "as_run": ["Our DFT code strained the relaxed crystal, in RPBE."], "in_general": "The cell is strained slightly along each independent direction, its atoms are relaxed, and the elastic constants are read from the stresses, in the ground state's own method and magnetic order. The moduli are Hill's means for a dense polycrystal at 0 K. They say how a perfect crystal gives at first, and nothing of when it yields or breaks. Our DFT code, VASP or ABINIT gives the forces and stresses, and our own scripts fit the constants to them. Outside our DFT code they also relax the atoms, and they correct VASP's stress for its cutoff."}, "notes": ["Our DFT code strained the relaxed crystal, in RPBE."], "structure": {"cell": {"a": 9.187}, "sites": [["Co", "8c", 0.25, 0.25, 0.25], ["Sb", "24g", 0, 0.159, 0.334]], "relaxed_in": "RPBE", "starting_structure": "a measured one from the Crystallography Open Database"}, "values": {"bulk_modulus_in_GPa": 78, "shear_modulus_in_GPa": 55, "Young's_modulus_in_GPa": 134}, "notes_on_the_results": {"notes": ["Elastic constants in GPa (atoms relaxed under strains of about 1%): C₁₁ = 170, C₁₂ = 32.6, C₄₄ = 47.7.", "A polycrystal, by Hill's mean: bulk modulus 78.3 GPa, shear modulus 55.2 GPa, Young's modulus 134 GPa, Poisson's ratio 0.21."]}, "run_times": {"this_calculation": ["Our DFT code, RPBE relaxation in a fixed cell for the elastic constants, 2 runs (16 atoms, 9×9×9 k-mesh, 4 steps): 4.1 to 8.6 min each on 16 vCPUs (Intel Xeon)."]}}